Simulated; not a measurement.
{"formula": "TmPt2", "space_group": "Fd-3m", "property": "relaxed structure and ground state", "method": {"name": "r²SCAN0", "program": "our DFT code", "in_general": "The crystal is relaxed with density functional theory in our DFT code, a plane-wave PAW code, using r²SCAN0, a hybrid of r²SCAN with a quarter of exact exchange, with spin. DFT starts from a learned potential's guess (PET-MAD or PET-OMat) where that lies near the starting structure, and from the starting structure too where the guess goes far. A few collinear magnetic orders are tried wherever a moment survives, and the relaxation keeps the starting symmetry unless such an order lowers it. All this is at 0 K, for perfectly ordered crystals, without zero-point energy, spin–orbit coupling, a Hubbard U or long-range dispersion forces. Here r²SCAN relaxes each crystal first and searches its magnetic orders. r²SCAN0 then relaxes it again on a coarser k-mesh, and its energy is corrected to the usual mesh by the change that r²SCAN shows between the two. In HSE06, where we tested it, that leaves an error of about 2 meV per atom in an insulator, and up to 20 in a metal. Where both functionals give a crystal no moments and a gap of over 0.15 eV, and r²SCAN shows that the coarser mesh displaces its structure, that is corrected in the same way.", "caveats": ["Holding 4f in the core can leave false steps in formation energy against La and Lu, which keep it in the valence. We haven't measured them in r²SCAN0. A frozen 4f shell overstates the lanthanides' contraction. In our r²SCAN tests against measured cells, insulators' volumes were typically 2% too large with Pr or Nd and 1 to 2% too small with Dy to Tm, against 0.5% too large with Y, La or Lu.", "Our PAW files hold the 4f electrons of Tm in the core, as those of a trivalent ion, so its 4f moments and levels are left out unless a method treats that shell by name."]}, "notes": ["Tm is calculated as trivalent, with its 4f electrons held in the core, so their moment and levels are left out. Its PAW file is pslibrary's, regenerated by Quantum ESPRESSO 7.5's atomic code with an added f projector that was set by agreement with VASP.", "Holding 4f in the core can leave false steps in formation energy against La and Lu, which keep it in the valence. We haven't measured them in r²SCAN0. A frozen 4f shell overstates the lanthanides' contraction. In our r²SCAN tests against measured cells, insulators' volumes were typically 2% too large with Pr or Nd and 1 to 2% too small with Dy to Tm, against 0.5% too large with Y, La or Lu.", "r²SCAN0 began from r²SCAN's result, and ran on a coarser k-mesh. Its energy is corrected to the usual mesh by the change that r²SCAN shows between the two, which in a metal leaves it uncertain by 5 to 20 meV per atom."], "caution": "Some of these results are doubtful; see the notes after them.", "values": {"volume_Å3_per_atom": 17.95, "density_g_per_cm3": 17.24, "band_gap_eV": 0.0, "magnetic_order_without_4f_moments": "ferromagnetic", "net_spin_moment_without_4f_moments_μB_per_formula_unit": 0.26, "largest_atomic_spin_moment_without_4f_moments_μB": 0.08}, "structure": {"origin_choice": 2, "cell": {"a": 7.552}, "sites": [["Tm", "8a", 0.125, 0.125, 0.125], ["Pt", "16d", 0.5, 0.5, 0.5]], "relaxed_in": "r²SCAN0", "starting_structure": "a measured one from the Crystallography Open Database", "before_relaxation": {"space_group": "Fd-3m", "origin_choice": 2, "cell": {"a": 7.556}, "sites": [["Tm", "8a", 0.125, 0.125, 0.125], ["Pt", "16d", 0.5, 0.5, 0.5]]}}, "measured": ["Measured at an unlisted temperature: a = 7.556 Å (Moriarty et al., Acta Crystallographica 21, 840, 1966; COD 2310232). The relaxed volume is 0.2% smaller."], "notes_on_the_results": {"notes": ["Relaxed TmPt₂: space group Fd-3m, 6 atoms in the primitive cell, 17.95 Å³ per atom, 17.24 g/cm³", "Neighbours: Tm has 12 Pt at 3.13 Å and 4 Tm at 3.27 Å. Pt has 6 Pt at 2.67 Å and 6 Tm at 3.13 Å [icosahedron].", "Formation energy: −1.352 eV per atom, from hcp Tm (space group P6_3/mmc, with weak ferromagnetic 5d moments in r²SCAN0) and fcc Pt (space group Fm-3m; taken without spin, since in our test a weakly magnetic state that lay 0.09 eV per atom lower on a coarse k-mesh couldn't be kept through a relaxation).", "Magnetism: ferromagnetic, with a net moment of 0.26 μB per formula unit (μ₀M = 0.055 T). The moments within atomic spheres, whose radii are about 0.4 of each atom's shortest bond and so grow with it, are Tm 0.08 μB. Tm's 4f moment is left out, since its 4f electrons are held in the core. r²SCAN gives smaller moments or none. These came from a start with parallel high spins in r²SCAN0, which ended 3 meV per atom below its run from r²SCAN's state, before any atom moved. Opposed spins of that size weren't tried, so they may lie lower.", "r²SCAN had relaxed the crystal to 18.18 Å³ per atom.", "Band gap (r²SCAN0): none, so it is a metal."], "on_the_method": {"caveats": ["Formation energy: −1.352 eV per atom, from hcp Tm (space group P6_3/mmc, with weak ferromagnetic 5d moments in r²SCAN0) and fcc Pt (space group Fm-3m; taken without spin, since in our test a weakly magnetic state that lay 0.09 eV per atom lower on a coarse k-mesh couldn't be kept through a relaxation)."]}}, "run_times": {"this_calculation": ["Our DFT code, r²SCAN single point, 17 runs: from 7 s (6 atoms, 7×7×7 k-mesh, light settings) to 34 s (12 atoms, 256 k-points, spin-polarised, light settings) on 4 vCPUs (Intel Xeon), summing to 4.0 min.", "Our DFT code, r²SCAN single point (12 atoms, 216 k-points, spin-polarised, light settings): 13 s on 16 vCPUs (Intel Xeon).", "Our DFT code, r²SCAN relaxation (6 atoms, 7×7×7 k-mesh, 5 steps): 11 s on 4 vCPUs (Intel Xeon).", "Our DFT code, r²SCAN0 single point, 3 runs (6 atoms, 5×5×5 k-mesh): from 22 s to 89 s (spin-polarised) on 16 vCPUs (Intel Xeon), summing to 3.1 min.", "Our DFT code, r²SCAN0 relaxation, 2 runs (6 atoms, 5×5×5 k-mesh, 5 steps): 92 s and 4.0 min (spin-polarised) on 16 vCPUs (Intel Xeon).", "Together these used 2.6 vCPU-hours."]}}